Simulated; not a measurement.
{"formula": "CsNpF6", "space_group": "R-3", "property": "effective masses", "method": {"name": "r²SCAN without spin–orbit coupling or phonons, as the bare bands' conductivity masses, averaged over each edge's carriers at 300 K", "program": "The DFT code and BoltzTraP2 26.3.1"}, "notes": ["A carrier's mass is the harmonic mean over directions.", "The distance to the next band is the least at one k-point, among the states within 0.1 eV of the edge.", "The masses are averaged over magnetic domains.", "A density-of-states mass is that of one band with both spins which would hold as many carriers.", "The moments are held in their order, which a real crystal may have lost at 300 K. Another order, even of nearly the same energy, can halve or double a heavy mass.", "Values are capped at 50 mₑ. A heavier mass is only rough, and the interpolation's noise can make it far too light.", "In reality an actinide's 5f bands are much changed by spin–orbit coupling and by correlation, which are left out, so the figures for any edge that is made of them are only a rough guide.", "Coordinates of k are in the reciprocal axes of the conventional cell.", "The remaining notes are on the crystal's structure and ground state.", "A partly filled 5f shell has several states in r²SCAN, and a calculation can end in one that is up to 0.1 eV per atom above the lowest, with another gap and another ranking of the magnetic orders.", "The ground state's moments on neptunium are the spins alone, without the orbital moments that spin–orbit coupling brings. The real moments on neptunium, and their order, may be quite different, or they may vanish.", "r²SCAN puts the filled 5f levels of neptunium too high and the empty ones too low, so the real gap may be much wider than r²SCAN's, as it was by 1.5 to 2 eV in our tests of three dioxides.", "With spin–orbit coupling a gap in r²SCAN is usually too narrow, so it needn't be nearer the real one than the gap without.", "r²SCAN can choose the wrong magnetic order, or give one to a crystal that really has none."], "caution": "Some of these results are doubtful; see the notes after them.", "values": {"electron_mass_mₑ": "over 50", "electron_masses_by_direction_mₑ": {"in the ab plane": "over 50", "along c": "over 50"}, "electron_density_of_states_mass_mₑ": 36, "effective_density_of_conduction_states_at_300_K_per_cm3": 5.5e+21, "conduction_bottom_at": "zone-boundary point k = (0.5, 0, 0.5)", "distance_to_the_next_conduction_band_of_its_spin_eV": 0.0, "distance_to_the_conduction_bottom_of_the_other_spin_eV": 0.47, "hole_mass_mₑ": "over 50", "hole_masses_by_direction_mₑ": {"in the ab plane": "over 50", "along c": "over 50"}, "hole_density_of_states_mass_mₑ": 27, "effective_density_of_valence_states_at_300_K_per_cm3": 3.5e+21, "valence_top_at": "zone-boundary point k = (0.5, 0.5, 0)", "distance_to_the_next_valence_band_of_its_spin_eV": 0.5, "distance_to_the_valence_top_of_the_other_spin_eV": 2.65}, "structure": {"cell": {"a": 8.015, "c": 8.286}, "sites": [["Cs", "3a", 0, 0, 0], ["Np", "3b", 0, 0, 0.5], ["F", "18f", 0.0465, 0.2269, 0.6486]], "relaxed_in": "r²SCAN", "starting_structure": "a calculated one, made by putting other elements into a structure from the Materials Project or the Crystallography Open Database and relaxing it with the learned potential PET-OMat"}, "ground_state": {"method": "r²SCAN", "program": "dft", "energy_above_hull_meV_per_atom": 0, "magnetic_order": "ferromagnetic", "kind_of_order_is_decided_in_this_method": false}, "notes_on_the_results": {"notes": ["Electrons, whose edge lies at the zone-boundary point k = (0.5, 0, 0.5): 340 mₑ in the ab plane and 500 along c, with a harmonic mean of 380. Their density-of-states mass, that of one band with both spins which would hold as many carriers as all their valleys do, is 36.3 mₑ. At the edge's own wavevector, the next band of its spin lies 0.01 eV higher. Among the states within 0.1 eV of the edge, that vertical distance falls to zero. The other spin's edge lies about 0.47 eV higher.", "The valence band comes within 0.02 eV of its top at the zone-boundary point k = (0.5, 0, 0.5) too.", "Holes, whose edge lies at the zone-boundary point k = (0.5, 0.5, 0): 190 mₑ in the ab plane and 230 along c, with a harmonic mean of 200. Their band comes within 0.02 eV of that edge at the zone-boundary point k = (0.5, 0, 0.5), where the gap counts as direct. Their density-of-states mass, that of one band with both spins which would hold as many carriers as all their valleys do, is 26.9 mₑ. At the edge's own wavevector, the next band of its spin lies 0.52 eV lower. Among the states within 0.1 eV of the edge, that vertical distance falls to about 0.50 eV. The other spin's edge lies about 2.65 eV lower.", "The gap of these bands, 1.30 eV, is well under HSE06's, 3.50, so their edges may be other states than the real ones, or have other shapes.", "The remaining notes are on the crystal's structure and ground state.", "The magnetic order is undecided, since the lowest states are too close to rank with confidence.", "A distortion to a lower symmetry strains the crystal by up to 2.8% and shifts atoms by up to 0.04 Å, which is averaged out in the structure that is given."], "on_the_method": {"known_error": "We have no test on magnets or on bands as narrow as its electrons' and holes', whose masses depend strongly on the functional, and whose real carriers often hop as small polarons."}}, "run_times": {"this_property": ["r²SCAN single point with band energies, 4 runs (8 atoms, 280 k-points, spin-polarised): from 28 s (bands at 32 k-points) to 46 s (bands at 320 k-points) on 16 vCPUs (AMD EPYC), summing to 2.5 min.", "BoltzTraP2, band interpolation and Boltzmann transport (8 atoms, 7 bands, 182 irreducible k-points): 5 s on 4 vCPUs (AMD EPYC).", "Together these used 40 vCPU-minutes."]}}